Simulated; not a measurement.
{"series": "Loss of a proton from Sn(II) with 1 × sulfate, at a net charge of q", "what_changes": "the net charge q, by protons", "about": "These values are gathered from the members' own records, and the series may have further members that aren't given here. A pair of members is compared in the methods that have both. The methods disagree on it if two put it in opposite orders, each by more than any stated margin, and it's otherwise too close to tell if one is within that margin. Signs are counted likewise. A percentage is null where the mean size is within the margin. Agreement between methods doesn't show that they're right.", "quantities": [{"quantity": "pKa, with 12 outer waters", "methods_and_checks": ["Single points in def2-TZVPD and SMD water, with any CCSD(T) in a local approximation (DLPNO) and near its basis limit, on B3LYP-D4's structures and vibrations of the lowest forms that a learned potential proposed, at 25 °C. Any CCSD(T) has ωB97M-V's outer waters. All methods share their arrangements, which scatter by about 6 kJ/mol a solute, so small differences between members may be chance. Against 183 pKa values of complexes and oxoacids that were measured, or follow from measured constants, ωB97M-V's values with 12 outer waters were 1.6 powers of ten off on average (26% of their mean size), with a mean error of −0.3. The other methods' average misses were: PBE0-D3(BJ) 2.2, r²SCAN-D4 2.6, CCSD(T) 2.1 (on 81). Between like-charged cases that differ only in the ion or the ligand, the 1548 changes were off by 55% of their measured mean size, and 90% of the 1221 of a power of ten or more had the right sign. Within one oxidation state, the 563 changes were off by 80% of their measured mean size, and 85% of the 362 of a power of ten or more had the right sign. The check of ωB97M-V, whose marks were 2 powers of ten, 50% and 85%, was missed. "], "members": [{"member": "q = +1", "note": "[Sn(HSO₄)(H₂O)₄]⁺ ⇌ [Sn(SO₄)(H₂O)₃] + H₂O + H⁺.", "ωB97M-V": -2.2, "PBE0-D3(BJ)": -4.1, "r²SCAN-D4": -2.8, "CCSD(T)": -2.7}, {"member": "q = 0", "note": "[Sn(SO₄)(H₂O)₃] ⇌ [Sn(SO₄)(OH)(H₂O)₂]⁻ + H⁺.", "ωB97M-V": 3.2, "PBE0-D3(BJ)": 2.0, "r²SCAN-D4": 1.5, "CCSD(T)": 3.4}], "agreement": {"margin": 0.5, "all methods": {"on_each_member's_sign": {"agree": 2, "disagree": 0}, "on_each_pair's_order": {"agree": 1, "disagree": 0}}, "PBE0-D3(BJ) against ωB97M-V": {"on_each_member's_sign": {"agree": 2, "disagree": 0}, "on_each_pair's_order": {"agree": 1, "disagree": 0}, "mean_difference": -1.55, "mean_absolute_difference_as_percent_of_the_mean_size": 57.4, "mean_absolute_difference_in_changes_between_members_as_percent_of_their_mean_size": 13.0}, "r²SCAN-D4 against ωB97M-V": {"on_each_member's_sign": {"agree": 2, "disagree": 0}, "on_each_pair's_order": {"agree": 1, "disagree": 0}, "mean_difference": -1.15, "mean_absolute_difference_as_percent_of_the_mean_size": 42.6, "mean_absolute_difference_in_changes_between_members_as_percent_of_their_mean_size": 20.4}, "CCSD(T) against ωB97M-V": {"on_each_member's_sign": {"agree": 2, "disagree": 0}, "on_each_pair's_order": {"agree": 1, "disagree": 0}, "mean_difference": -0.15, "mean_absolute_difference_as_percent_of_the_mean_size": 13.0, "mean_absolute_difference_in_changes_between_members_as_percent_of_their_mean_size": 13.0}}}, {"quantity": "pKa, with no outer waters", "methods_and_checks": ["Single points in def2-TZVPD and SMD water, with any CCSD(T) in a local approximation (DLPNO) and near its basis limit, on B3LYP-D4's structures and vibrations of the lowest forms that a learned potential proposed, at 25 °C. Each species' form was chosen by ωB97M-V, allowing for outer waters, and so needn't be its lowest without them, or in another method. Against 184 pKa values of complexes and oxoacids that were measured, or follow from measured constants, ωB97M-V's values with no outer waters were 3.7 powers of ten off on average (61% of their mean size), with a mean error of −1.6. The other methods' average misses were: PBE0-D3(BJ) 3.7, r²SCAN-D4 3.6, LC-ωPBE-D3(BJ) 3.8, CCSD(T) 4.3 (on 98). Between like-charged cases that differ only in the ion or the ligand, the 1583 changes were off by 91% of their measured mean size, and 87% of the 1256 of a power of ten or more had the right sign. Within one oxidation state, the 564 changes were off by 118% of their measured mean size, and 85% of the 363 of a power of ten or more had the right sign. The check of ωB97M-V, whose marks were 2 powers of ten, 50% and 85%, was missed. "], "members": [{"member": "q = +1", "note": "[Sn(HSO₄)(H₂O)₄]⁺ ⇌ [Sn(SO₄)(H₂O)₃] + H₂O + H⁺.", "ωB97M-V": -8.4, "PBE0-D3(BJ)": -5.8, "r²SCAN-D4": -6.8, "LC-ωPBE-D3(BJ)": -6.8, "CCSD(T)": -7.2}, {"member": "q = 0", "note": "[Sn(SO₄)(H₂O)₃] ⇌ [Sn(SO₄)(OH)(H₂O)₂]⁻ + H⁺.", "ωB97M-V": 2.8, "PBE0-D3(BJ)": 6.3, "r²SCAN-D4": 4.4, "LC-ωPBE-D3(BJ)": 5.6, "CCSD(T)": 4.6}], "agreement": {"margin": 0.5, "all methods": {"on_each_member's_sign": {"agree": 2, "disagree": 0}, "on_each_pair's_order": {"agree": 1, "disagree": 0}}, "PBE0-D3(BJ) against ωB97M-V": {"on_each_member's_sign": {"agree": 2, "disagree": 0}, "on_each_pair's_order": {"agree": 1, "disagree": 0}, "mean_difference": 3.05, "mean_absolute_difference_as_percent_of_the_mean_size": 54.5, "mean_absolute_difference_in_changes_between_members_as_percent_of_their_mean_size": 8.0}, "r²SCAN-D4 against ωB97M-V": {"on_each_member's_sign": {"agree": 2, "disagree": 0}, "on_each_pair's_order": {"agree": 1, "disagree": 0}, "mean_difference": 1.6, "mean_absolute_difference_as_percent_of_the_mean_size": 28.6, "mean_absolute_difference_in_changes_between_members_as_percent_of_their_mean_size": 0.0}, "LC-ωPBE-D3(BJ) against ωB97M-V": {"on_each_member's_sign": {"agree": 2, "disagree": 0}, "on_each_pair's_order": {"agree": 1, "disagree": 0}, "mean_difference": 2.2, "mean_absolute_difference_as_percent_of_the_mean_size": 39.3, "mean_absolute_difference_in_changes_between_members_as_percent_of_their_mean_size": 10.7}, "CCSD(T) against ωB97M-V": {"on_each_member's_sign": {"agree": 2, "disagree": 0}, "on_each_pair's_order": {"agree": 1, "disagree": 0}, "mean_difference": 1.5, "mean_absolute_difference_as_percent_of_the_mean_size": 26.8, "mean_absolute_difference_in_changes_between_members_as_percent_of_their_mean_size": 5.4}}}]}